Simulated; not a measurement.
{"formula": "TlVCl6", "space_group": "R-3", "property": "effective masses", "method": {"name": "r²SCAN+rVV10 without spin–orbit coupling or phonons, as the bare bands' conductivity masses, averaged over each edge's carriers at 300 K", "program": "The DFT code and BoltzTraP2 26.3.1"}, "notes": ["A carrier's mass is the harmonic mean over directions.", "The distance to the next band is the least at one k-point, among the states within 0.1 eV of the edge.", "Coordinates of k are in the reciprocal axes of the conventional cell."], "caution": "Some of these results are doubtful; see the notes after them.", "structure": {"cell": {"a": 9.052, "c": 8.116}, "sites": [["Tl", "3a", 0, 0, 0], ["V", "3b", 0, 0, 0.5], ["Cl", "18f", 0.0529, 0.2242, 0.6623]], "relaxed_in": "r²SCAN+rVV10", "starting_structure": "a calculated one from the Alexandria database"}, "values": {"electron_mass_mₑ": 1.9, "electron_masses_by_direction_mₑ": {"in the ab plane": 3.1, "along c": 1.1}, "electron_density_of_states_mass_mₑ": 2.7, "effective_density_of_conduction_states_at_300_K_per_cm3": 1.1e+20, "conduction_bottom_at": "zone-boundary point k = (0, 1, 0.5)", "distance_to_the_next_conduction_band_eV": 0.09, "hole_mass_mₑ": 1.8, "hole_masses_by_direction_mₑ": {"in the ab plane": 3.4, "along c": 0.93}, "hole_density_of_states_mass_mₑ": 4.2, "effective_density_of_valence_states_at_300_K_per_cm3": 2.2e+20, "valence_top_at": "near k = (0, 0.04, 0.46)", "distance_to_the_next_valence_band_eV": 0.11}, "ground_state": {"method": "r²SCAN+rVV10", "program": "dft", "energy_above_hull_meV_per_atom": 45, "magnetic_order": "none"}, "notes_on_the_results": {"notes": ["The gap of these bands, 0.94 eV, is well under HSE06's with spin–orbit coupling, 1.61, so their edges may be other states than the real ones, or have other shapes.", "The remaining notes are on the crystal's structure and ground state.", "The crystal's relaxation moved far from the starting structure.", "The crystal's relaxation began in space group P-1 with 8 atoms in the primitive cell, and ended within 0.03 Å of the higher symmetry of space group R-3.", "The crystal's strongest bonds, judged by their lengths, formed chains before its relaxation, and now form a three-dimensional network.", "At its size, the gap in r²SCAN+rVV10 is typically 20 to 40% too narrow, by our tests, and can be under half the real one."], "on_the_method": {"known_error": "These bands' gap is far from HSE06's, which our tests don't cover, and a light band's mass can then be off by a factor of two or more."}}, "run_times": {"this_property": ["r²SCAN+rVV10 single point with band energies, 5 runs (8 atoms, 128 k-points): from 9 s (bands at 254 k-points) to 15 s (bands at 320 k-points) on 16 vCPUs (Intel Xeon), summing to 61 s.", "r²SCAN+rVV10 single point with band energies (8 atoms, 128 k-points, bands at 1 k-point): 21 s on 4 vCPUs (Intel Xeon).", "BoltzTraP2, band interpolation and Boltzmann transport (8 atoms, 7 bands, 656 irreducible k-points): 19 s on 4 vCPUs (AMD EPYC).", "Together these used 19 vCPU-minutes."]}}